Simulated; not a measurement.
{"formula": "YScNi2Sb2", "space_group": "Pm", "property": "Bader charges", "method": {"name": "r²SCAN, with Bader's analysis of the density", "program": "our DFT code", "known_error": "In our tests on over 100 crystals, our DFT code's and VASP's mean charges of an element differed by 0.01 e in the median, and by about 0.3 e at most, in perchlorates, where our DFT code's match a calculation with all the electrons."}, "notes": ["Sites are numbered by element in the order of the structure's list, and are given only where an element's atoms differ by 0.05 e or more.", "A Bader charge is not an oxidation state: in a salt it's usually smaller, and in an alloy it also counts how the atoms share the space.", "Our own script averages the atoms' charges, and gives any maximum of the density on a bond between two like atoms of a non-metal or metalloid to those atoms.", "The values leave out spin–orbit coupling."], "caution": "The crystal's structure or ground state is in some doubt; see the notes after the results.", "values": {"mean_charges_e": {"Y": 1.62, "Sc": 1.55, "Ni": -0.8, "Sb": -0.79}, "charges_of_unlike_sites_e": {"Sb1": -0.76, "Sb2": -0.78, "Sb3": -0.68, "Sb4": -0.8, "Sb5": -0.86, "Sb6": -0.75, "Sb7": -0.87, "Sb8": -0.84}, "mean_basin_volumes_Å3": {"Y": 15.1, "Sc": 11.5, "Ni": 16.9, "Sb": 29.6}}, "structure": {"cell": {"a": 8.79, "b": 4.386, "c": 13.163, "beta": 109.38}, "sites": [["Y", "1a", 0, 0, 0], ["Y", "1a", 0.2495, 0, 0.5001], ["Y", "1a", 0.5016, 0, 0.002], ["Y", "1b", 0.125, 0.5, 0.7493], ["Sc", "1a", 0.7471, 0, 0.4981], ["Sc", "1b", 0.376, 0.5, 0.2518], ["Sc", "1b", 0.6249, 0.5, 0.7484], ["Sc", "1b", 0.8739, 0.5, 0.2503], ["Ni", "1a", 0.1882, 0, 0.8755], ["Ni", "1a", 0.4413, 0, 0.3727], ["Ni", "1a", 0.6859, 0, 0.8692], ["Ni", "1a", 0.9296, 0, 0.3724], ["Ni", "1b", 0.0656, 0.5, 0.1328], ["Ni", "1b", 0.3236, 0.5, 0.628], ["Ni", "1b", 0.567, 0.5, 0.1334], ["Ni", "1b", 0.8043, 0.5, 0.6202], ["Sb", "1a", 0.125, 0, 0.2515], ["Sb", "1a", 0.382, 0, 0.7503], ["Sb", "1a", 0.6264, 0, 0.2535], ["Sb", "1a", 0.8661, 0, 0.7445], ["Sb", "1b", 0.2527, 0.5, 0.0053], ["Sb", "1b", 0.5043, 0.5, 0.498], ["Sb", "1b", 0.7506, 0.5, 0.0002], ["Sb", "1b", 0.9899, 0.5, 0.4959]], "relaxed_in": "r²SCAN", "starting_structure": "a calculated one from the Open Quantum Materials Database"}, "ground_state": {"method": "r²SCAN", "program": "our DFT code", "energy_above_hull_meV_per_atom": 14, "magnetic_order": "none"}, "notes_on_the_results": {"notes": ["The remaining notes are on the crystal's structure and ground state.", "The ground state's band edges weren't searched for again with spin–orbit coupling, so its gap with that may be too wide.", "Without spin–orbit coupling, a narrow gap in r²SCAN of a compound of Sb, Te, Hg or Tl can be too wide as well as too narrow."]}, "run_times": {"this_property": ["Our DFT code, r²SCAN single point with Bader charges (24 atoms, 72 k-points): 55 s on 16 vCPUs (AMD EPYC)."]}}